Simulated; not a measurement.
{"formula": "Ga2SeS2", "space_group": "Cc", "property": "refractive index and optical absorption", "method": {"name": "r²SCAN by independent particles, moved to HSE06's gap, without excitons, local fields, phonons or spin–orbit coupling", "program": "dft", "known_error": "In our tests on 54 crystals with direct gaps over 1.2 eV, it missed the refractive index measured below the gap by 3% on average, while Abbe numbers were about a quarter too high, and absorption near the edge was often only half the measured."}, "notes": ["The onsets share the error of HSE06's gap. In our tests on 150 semiconductors to which it gave 1 to 4 eV, HSE06 missed the measured gap by 0.3 eV on average, and was up to about 1 eV too narrow in ionic ones.", "The remaining notes are on the crystal's structure and ground state.", "The gap in r²SCAN is typically 20 to 30% too narrow, by our tests."], "structure": {"cell": {"a": 11.375, "b": 6.634, "c": 7.21, "beta": 121.1}, "sites": [["Ga", "4a", 0, 0.0601, 0], ["Ga", "4a", 0.1631, 0.3959, 0.4982], ["Se", "4a", 0.0225, 0.4151, 0.106], ["S", "4a", 0.2011, 0.0909, 0.6407], ["S", "4a", 0.3643, 0.4217, 0.123]], "relaxed_in": "r²SCAN", "starting_structure": "a calculated one from the Open Quantum Materials Database"}, "values": {"refractive_index_at_long_wavelengths": 2.4, "electronic_permittivity": 5.77, "refractive_index_at_589_nm": 2.53, "refractive_index_at_589_nm_by_polarisation": {"at 10° from a": 2.51, "along b": 2.54, "nearly perpendicular to the ab plane": 2.56}, "birefringence_at_long_wavelengths": 0.041, "birefringence_at_589_nm": 0.045, "abbe_number": 14, "onset_of_direct_absorption_at_1_per_μm_eV": 2.94, "onset_above_band_gap_eV": 0.13, "onset_of_direct_absorption_at_10_per_μm_eV": 3.97, "direct_absorption_at_589_nm_per_μm": 0, "efficiency_of_an_ideal_solar_cell_0.5_μm_thick_by_direct_absorption_percent": 5.1}, "ground_state": {"method": "r²SCAN", "program": "dft", "energy_above_hull_meV_per_atom": 2, "magnetic_order": "none"}, "notes_on_the_results": {"notes": ["Every transition is moved up by 0.59 eV, which makes the least direct gap 2.81 eV, as in HSE06. That is also its band gap.", "The transition across r²SCAN's least direct gap, at Γ, is allowed: its Kane energy 2|p|²/m is 2.01 eV, as a mean over polarisations.", "Some polarisation reaches 1 per μm at 2.83 eV, and at 3.30 eV all of them do, a spread of 0.48 eV. The first polarisation lies along c and the last nearly perpendicular to the bc plane, 87° apart.", "Up to 10 eV, the mean ε₂, smoothed by 0.1 eV, has a peak of 9.4 at 6.7 eV.", "Sunlight (AM1.5G) offers 3.0 mA/cm² above the band gap of 2.81 eV, of which a film 500 nm thick on a mirror, with no reflection at its front, absorbs 2.2. With only the radiative loss of a perfect absorber with that gap, a film's efficiency would be 5.1%."]}, "run_times": {"this_property": ["HSE06 single point with band energies (10 atoms, 48 k-points, bands at 4 k-points): 31 s on 16 vCPUs (AMD EPYC).", "r²SCAN single point with independent-particle optics (10 atoms, 72 k-points, 36-point k-mesh for the optics, 98 bands, k·p interpolation between the k-points): 53 s on 4 vCPUs (AMD EPYC).", "r²SCAN single point with independent-particle optics (10 atoms, 72 k-points, 1 k-point for the optics, 18 empty bands): 23 s on 4 vCPUs (AMD EPYC).", "Together these used 13 vCPU-minutes."]}}